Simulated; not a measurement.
{"formula": "CH4CsN3", "space_group": "Pnma", "property": "electric field gradients and quadrupole couplings", "method": {"name": "r²SCAN+rVV10", "program": "dft", "known_error": "In our tests on 74 crystals, 83 quadrupole couplings of various elements lay typically 10% from the measured ones, and within 25% four times in five, though small ones can be far off."}, "notes": ["The gradients are for atoms at rest. Vzz is the tensor's principal value of largest size. A coupling is the size of eQVzz/h, for the isotope's tabulated quadrupole moment Q (Stone, IAEA, INDC(NDS)-0833, 2021). A site's number counts its element's sites in the structure's order.", "Our tests had no ²H, and no ¹⁴N in a molecule. Where water or a CH₃, NH₃ or NH₄ group turns, a measured coupling is an average, and can be far smaller.", "The remaining notes are on the crystal's structure and ground state.", "The gap in r²SCAN+rVV10 is typically 20 to 30% too narrow, by our tests."], "values": {"sites": {"Cs": {"Vzz_1e21_V_per_m2": -1.4, "asymmetry": 0.35, "isotope": "133Cs", "quadrupole_coupling_size_MHz": 0.116, "highest_NQR_line_MHz": 0.025}, "C": {"Vzz_1e21_V_per_m2": 2.9, "asymmetry": 0.55}, "N1": {"Vzz_1e21_V_per_m2": -7.99, "asymmetry": 0.27, "Vzz_axis": "at 88° to the line to its nearest atom, an H", "isotope": "14N", "quadrupole_coupling_size_MHz": 3.95, "highest_NQR_line_MHz": 3.23}, "N2": {"Vzz_1e21_V_per_m2": 5.95, "asymmetry": 0.03, "Vzz_axis": "at 37° to the line to its nearest atom, an H", "isotope": "14N", "quadrupole_coupling_size_MHz": 2.94, "highest_NQR_line_MHz": 2.23}, "H1": {"Vzz_1e21_V_per_m2": 2.99, "asymmetry": 0.21, "isotope": "2H", "quadrupole_coupling_size_MHz": 0.206, "highest_NQR_line_MHz": 0.166}, "H2": {"Vzz_1e21_V_per_m2": 3.59, "asymmetry": 0.09, "isotope": "2H", "quadrupole_coupling_size_MHz": 0.248, "highest_NQR_line_MHz": 0.192}}}, "structure": {"cell": {"a": 7.042, "b": 7.17, "c": 7.748}, "sites": [["Cs", "4c", 0.0167, 0.25, 0.0787], ["C", "4c", 0.1225, 0.25, 0.6307], ["N", "4c", -0.0128, 0.25, 0.5026], ["N", "8d", 0.1805, 0.0813, 0.6834], ["H", "8d", 0.0598, 0.6277, 0.5501], ["H", "8d", 0.2162, 0.5997, 0.2742]], "relaxed_in": "r²SCAN+rVV10", "starting_structure": "a calculated one from the Materials Project"}, "ground_state": {"method": "r²SCAN+rVV10", "program": "dft", "energy_above_hull_meV_per_atom": 0, "magnetic_order": "none"}, "notes_on_the_results": {"notes": ["By Löwdin's projections, N1's p orbital along the axis of Vzz holds 1.70 electrons, and the two across it 1.28 each on average; N2's p orbital along the axis of Vzz holds 1.17 electrons, and the two across it 1.52 each on average. These counts move charge from anions to cations, so they compare only between sites with like neighbours, and to about 0.03 electron. In our tests such counts followed large changes of a gradient, but not always those of about 10%."]}, "run_times": {"this_property": ["r²SCAN+rVV10 single point with electric field gradients (36 atoms, 96 k-points): 10 s on 16 vCPUs (AMD EPYC).", "r²SCAN+rVV10 single point (36 atoms, 96 k-points): 12 s on 16 vCPUs (AMD EPYC).", "Together these used 5.9 vCPU-minutes."]}}